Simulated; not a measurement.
{"formula": "Sr2Zn2As3", "space_group": "C2/m", "property": "surface energy and band edges", "of": {"face": "(0 0 1)", "termination": "Sr, with As at 0.73 Å beneath it as cut"}, "method": {"name": "r²SCAN on a slab, with HSE06 for the band edges that are marked so", "program": "dft", "known_error": "In our tests on ten faces, ionisation energies were on average 0.4 eV off in HSE06 and 0.8 in r²SCAN, and up to 1.1 and 1.7 too low (MgO), and seven faces' affinities 0.3 and 0.4 eV off on average, and up to 0.9 and 1.2; the surface energy is untested."}, "notes": ["The band edges given are the crystal's own.", "Broken As–As bonds may be left dangling, and a face that rebonds can have a far lower energy and other band edges.", "The surface stress is rough: in our test on one face of a metal, it went from 0.8 to 1.9 N/m with the mesh and the thickness.", "The cut breaks 17.2 Sr–As (3.24 to 3.27 Å) and 2.9 As–As (2.50 Å) bonds per nm², for the two new faces together.", "The slab is bare and stoichiometric. A learned potential (PET-OMat) chose its cut and starting positions, from which r²SCAN relaxed it, with its middle held. A reconstruction may have been missed."], "caution": "Some of these results are doubtful; see the notes after them.", "structure": {"cell": {"a": 16.28, "b": 4.28, "c": 11.967, "beta": 126.31}, "sites": [["Sr", "4i", 0.1069, 0, 0.4505], ["Sr", "4i", 0.2337, 0, 0.8369], ["Zn", "4i", 0.0879, 0, 0.1493], ["Zn", "4i", 0.4618, 0, 0.187], ["As", "4i", 0.109, 0, 0.9563], ["As", "4i", 0.3498, 0, 0.7059], ["As", "4i", 0.4252, 0, 0.3751]], "relaxed_in": "r²SCAN", "starting_structure": "a measured one from the Crystallography Open Database", "slab": {"atoms": 42, "thickness_A": 28.9, "surface_cell": {"a": 4.28, "b": 8.42, "gamma": 104.7}}}, "values": {"surface_energy_J_per_m2": 0.77, "ionisation_energy_eV": 3.08, "electron_affinity_eV": 2.73, "ionisation_energy_hse06_eV": 3.32, "electron_affinity_hse06_eV": 2.67, "work_function_eV": 3.32, "gap_at_face_eV": 0.0, "tensile_surface_stress_averaged_over_directions_N_per_m": 0.2, "outer_atoms_move_out_from_slab_middle_A": {"Sr": -0.19}}, "ground_state": {"method": "r²SCAN", "program": "dft", "energy_above_hull_meV_per_atom": 0, "magnetic_order": "none"}, "notes_on_the_results": {"notes": ["The face has states of its own at the Fermi level. Moments or a larger reconstruction could open a gap and lower the energy.", "In the slab's middle the Fermi level lies 0.2 eV under the crystal's gap. In a thick crystal, charge would pass between the face and the inside and bend the bands, so the ionisation energy and the affinity may be too low by about as much.", "HSE06 was run on a mesh that is coarse for a slab with no gap, so its band edges are less sure.", "The remaining notes are on the crystal's structure and ground state.", "In r²SCAN, a gap as narrow as this crystal's is often half the real one, or less."]}, "run_times": {"this_property": ["The learned potential PET-OMat, first guess at the structure, which DFT may not use (14 atoms): 7 s on 4 vCPUs (Intel Xeon).", "The learned potential PET-OMat, screening and relaxations of candidate slabs, 3 runs (at most 128 atoms): from 41 s (1 face) to 4.7 min (16 faces) on 16 vCPUs (AMD EPYC), summing to 6.4 min.", "r²SCAN relaxation in a fixed cell (42 atoms, 6 k-points, cell with vacuum, 5 steps): 3.5 min on 4 vCPUs (Intel Xeon Platinum 8375C).", "r²SCAN relaxation in a fixed cell, 6 runs (cell with vacuum): from 33 s (28 atoms, 18 k-points, 5 steps) to 3.4 min (70 atoms, 4 k-points, 10 steps) on 16 vCPUs (AMD EPYC), summing to 11 min.", "r²SCAN single point (42 atoms, 12 k-points, cell with vacuum): 3 s on one H100 GPU.", "r²SCAN single point (14 atoms, 120 k-points): 39 s on 4 vCPUs (Intel Xeon 6975P-C).", "r²SCAN single point, 10 runs: from 9 s (28 atoms, 15 k-points, cell with vacuum) to 2.5 min (112 atoms, 9 k-points, cell with vacuum) on 16 vCPUs (AMD EPYC), summing to 11 min.", "r²SCAN single point with band energies, 2 runs (cell with vacuum): 2.5 min (70 atoms, 12 k-points, bands at 17 k-points) and 5.6 min (112 atoms, 9 k-points, bands at 14 k-points) on 16 vCPUs (AMD EPYC).", "r²SCAN single point with band energies, 2 runs (14 atoms, bands at 1 k-point): 19 s (81 k-points) and 22 s (54 k-points) on 4 vCPUs (AMD EPYC).", "HSE06 single point with band energies (14 atoms, 54 k-points, bands at 6 k-points): 54 s on 16 vCPUs (AMD EPYC).", "HSE06 single point, 2 runs (4 k-points, cell with vacuum): 28 min (42 atoms) and 65 min (70 atoms) on 32 vCPUs (AMD EPYC).", "HSE06 single point (28 atoms, 15 k-points, cell with vacuum): 50 min on 16 vCPUs (AMD EPYC).", "Together these used 73 vCPU-hours and 3 s of an H100.", "These runs were for 3 cuts of its faces together."]}}